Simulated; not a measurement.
{"formula": "NaLiSn2I6", "space_group": "R3", "property": "electric field gradients and quadrupole couplings", "method": {"name": "r²SCAN+rVV10", "program": "dft", "known_error": "In our tests on 74 crystals, 83 quadrupole couplings of various elements lay typically 10% from the measured ones, and within 25% four times in five, though small ones can be far off."}, "notes": ["The gradients are for atoms at rest. Vzz is the tensor's principal value of largest size. A coupling is the size of eQVzz/h, for the isotope's tabulated quadrupole moment Q (Stone, IAEA, INDC(NDS)-0833, 2021). A site's number counts its element's sites in the structure's order.", "Spin–orbit coupling is left out, which can move the gradients at and beside Sn and I. In our tests it moved some heavy elements' by next to nothing, and Bi's in Bi₂Se₃ by over half.", "The remaining notes are on the crystal's structure and ground state.", "The gap of a halide in r²SCAN+rVV10 is typically 25 to 35% too narrow, by our tests.", "With spin–orbit coupling a gap in r²SCAN+rVV10 is usually too narrow, so it needn't be nearer the real one than the gap without."], "values": {"sites": {"Na": {"Vzz_1e21_V_per_m2": 0.035, "asymmetry": 0.0, "isotope": "23Na", "quadrupole_coupling_size_MHz": 0.088, "highest_NQR_line_MHz": 0.044}, "Li": {"Vzz_1e21_V_per_m2": 0.0}, "Sn1": {"Vzz_1e21_V_per_m2": -0.25, "asymmetry": 0.0}, "Sn2": {"Vzz_1e21_V_per_m2": 0.23, "asymmetry": 0.0}, "I1": {"Vzz_1e21_V_per_m2": 25.1, "asymmetry": 0.72, "Vzz_axis": "at 74° to its shortest bond (to Li)", "isotope": "127I", "quadrupole_coupling_size_MHz": 417, "highest_NQR_line_MHz": 116}, "I2": {"Vzz_1e21_V_per_m2": 27.8, "asymmetry": 0.38, "Vzz_axis": "at 83° to its shortest bond (to Li)", "isotope": "127I", "quadrupole_coupling_size_MHz": 462, "highest_NQR_line_MHz": 135}}}, "structure": {"cell": {"a": 7.761, "c": 21.5}, "sites": [["Na", "3a", 0, 0, 0], ["Li", "3a", 0, 0, 0.4986], ["Sn", "3a", 0, 0, 0.3165], ["Sn", "3a", 0, 0, 0.8188], ["I", "9b", 0.0219, 0.3318, 0.5737], ["I", "9b", 0.0296, 0.6765, 0.0771]], "relaxed_in": "r²SCAN+rVV10", "starting_structure": "a calculated one from the Alexandria database"}, "ground_state": {"method": "r²SCAN+rVV10", "program": "dft", "energy_above_hull_meV_per_atom": 29, "magnetic_order": "none"}, "notes_on_the_results": {"notes": ["By Löwdin's projections, I1's p orbital along the axis of Vzz holds 1.64 electrons, and the two across it 1.88 each on average; I2's p orbital along the axis of Vzz holds 1.63 electrons, and the two across it 1.88 each on average. These counts move charge from anions to cations, so they compare only between sites with like neighbours, and to about 0.03 electron. In our tests such counts followed large changes of a gradient, but not always those of about 10%.", "At Li, Vzz is under 0.005 in size, and is counted as zero."]}, "run_times": {"this_property": ["r²SCAN+rVV10 single point with electric field gradients (10 atoms, 100 k-points): 48 s on 4 vCPUs (Intel Xeon).", "r²SCAN+rVV10 single point (10 atoms, 100 k-points): 82 s on 4 vCPUs (Intel Xeon).", "Together these used 8.7 vCPU-minutes."]}}